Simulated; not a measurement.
{"formula": "Mn(NO3)2", "space_group": "Pa-3", "property": "band gap", "method": {"name": "HSE06, without phonons or spin–orbit coupling", "program": "dft", "known_error": "We have no test on such salts of divalent manganese, and in our tests on ten ionic halides without moments, to which it gave 4 to 6 eV, HSE06 was 1.1 to 2.6 eV narrower than the measured band gap."}, "notes": ["The nitrate ion also absorbs light near 4.1 eV, by an excitation within the ion, which a band gap leaves out (in water at 303 nm: Holliman et al., 2017, Sci. Rep. 7, 11105).", "Excitations within a partly filled d shell can absorb light far below this gap.", "The remaining notes are on the crystal's structure and ground state.", "r²SCAN+U can choose the wrong magnetic order, or give one to a crystal that really has none."], "caution": "The crystal's structure or ground state is in some doubt; see the notes after the results.", "structure": {"cell": {"a": 7.664}, "sites": [["Mn", "4a", 0, 0, 0], ["N", "8c", 0.3268, 0.3268, 0.3268], ["O", "24d", 0.0534, 0.7168, 0.3172]], "relaxed_in": "r²SCAN+U (U = 1.7 eV on Mn)", "starting_structure": "a measured one from the Crystallography Open Database"}, "values": {"band_gap_eV": 4.43, "gap_type": "direct", "valence_top_at": "X", "conduction_bottom_at": "X", "least_direct_gap_eV": 4.43, "sizes_of_the_largest_moments_within_atomic_spheres_μB": {"Mn": 4.34}}, "ground_state": {"method": "r²SCAN+U", "program": "dft", "energy_above_hull_meV_per_atom": 0, "band_gap_eV": 3.12, "magnetic_order": "antiferromagnetic"}, "notes_on_the_results": {"notes": ["The conduction bands are as low at M, to within 0.01 eV.", "The remaining notes are on the crystal's structure and ground state.", "Its volume ends 6% larger than in the measured structure from which it began, which is beyond the usual error."]}, "run_times": {"this_property": ["HSE06 single point with band energies (36 atoms, 3×3×3 k-mesh, bands at 7 k-points, spin-polarised): 92 s on 16 vCPUs (Intel Xeon 6975P-C)."]}}